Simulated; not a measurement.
{"series": "A free film of rutile (P4₂/mnm) GeO2 with (101) faces, 6 layers of cations thick, in a 2×1 cell, at its crystal's own lattice, with n × (NH3 taken up) on each face of the cell", "what_changes": "the number n", "about": "These values are gathered from the members' own records, and the series may have further members that aren't given here. A pair of members is compared in the methods that have both. The methods disagree on it if two put it in opposite orders, each by more than any stated margin, and it's otherwise too close to tell if one is within that margin. Signs are counted likewise. A percentage is null where the mean size is within the margin. Agreement between methods doesn't show that they're right.", "quantities": [{"quantity": "the mean surface energy of its two faces, against free NH3 at 0 K, in J/m²", "methods_and_checks": ["Single points, in VASP unless another code is named, on r²SCAN+rVV10 structures that the learned potential PET-MAD searched, at 0 K with static nuclei. One-shot HSE06 is HSE06's energy and levels on r²SCAN+rVV10's orbitals, without self-consistency. r²SCAN+rVV10's adsorption energies of water, with no vibrations, against 10 heats measured on oxides' powders: 39% off on average (our mark is 25%), and 10 are too large in size; the changes between them are 59% off (mark 50%), and 26 of 33 go the right way. This missed our marks. r²SCAN+rVV10's adsorption energies of water and ammonia, with no vibrations, against 6 from thermal desorption off single faces of TiO2 and MgO: 24% off on average (our mark is 25%), and 5 are too large in size; the changes between them are 40% off (mark 50%), and 6 of 6 go the right way. This met our marks. r²SCAN+rVV10's surface energies with water, against 7 measured on powders: 62% off on average (our mark is 25%), and 0 are too large in size; the changes between them are 92% off (mark 50%), and 13 of 17 go the right way. This missed our marks. A search with twice the effort, from another seed, found a lower form, by over 0.02 J/m², in 3 of 34 films with an ending or moved ions that keep their phase. The largest gain was 0.09 J/m², or 8% of their mean surface energy. The records give the forms so found, but a film with no such start may have missed as much."], "members": [{"member": "n = 1", "r²SCAN+rVV10": 1.392, "r²SCAN": 1.192, "PBEsol": 1.016, "LDA": 1.178, "one-shot HSE06": 1.122}, {"member": "n = 2", "r²SCAN+rVV10": 0.785, "r²SCAN": 0.659, "PBEsol": 0.47, "LDA": 0.434, "one-shot HSE06": 0.653}], "agreement": {"margin": 0.02, "all methods": {"on_each_member's_sign": {"agree": 2, "disagree": 0}, "on_each_pair's_order": {"agree": 1, "disagree": 0}}, "r²SCAN against r²SCAN+rVV10": {"on_each_member's_sign": {"agree": 2, "disagree": 0}, "on_each_pair's_order": {"agree": 1, "disagree": 0}, "mean_difference": -0.163, "mean_absolute_difference_as_percent_of_the_mean_size": 15.0, "mean_absolute_difference_in_changes_between_members_as_percent_of_their_mean_size": 12.2}, "PBEsol against r²SCAN+rVV10": {"on_each_member's_sign": {"agree": 2, "disagree": 0}, "on_each_pair's_order": {"agree": 1, "disagree": 0}, "mean_difference": -0.345, "mean_absolute_difference_as_percent_of_the_mean_size": 31.7, "mean_absolute_difference_in_changes_between_members_as_percent_of_their_mean_size": 10.0}, "LDA against r²SCAN+rVV10": {"on_each_member's_sign": {"agree": 2, "disagree": 0}, "on_each_pair's_order": {"agree": 1, "disagree": 0}, "mean_difference": -0.282, "mean_absolute_difference_as_percent_of_the_mean_size": 26.0, "mean_absolute_difference_in_changes_between_members_as_percent_of_their_mean_size": 22.6}, "one-shot HSE06 against r²SCAN+rVV10": {"on_each_member's_sign": {"agree": 2, "disagree": 0}, "on_each_pair's_order": {"agree": 1, "disagree": 0}, "mean_difference": -0.201, "mean_absolute_difference_as_percent_of_the_mean_size": 18.5, "mean_absolute_difference_in_changes_between_members_as_percent_of_their_mean_size": 22.7}}}, {"quantity": "the film's energy over the compound's usual crystal, against free NH3 at 0 K, in meV per cation", "methods_and_checks": ["Single points, in VASP unless another code is named, on r²SCAN+rVV10 structures that the learned potential PET-MAD searched, at 0 K with static nuclei. One-shot HSE06 is HSE06's energy and levels on r²SCAN+rVV10's orbitals, without self-consistency. r²SCAN+rVV10's adsorption energies of water, with no vibrations, against 10 heats measured on oxides' powders: 39% off on average (our mark is 25%), and 10 are too large in size; the changes between them are 59% off (mark 50%), and 26 of 33 go the right way. This missed our marks. r²SCAN+rVV10's adsorption energies of water and ammonia, with no vibrations, against 6 from thermal desorption off single faces of TiO2 and MgO: 24% off on average (our mark is 25%), and 5 are too large in size; the changes between them are 40% off (mark 50%), and 6 of 6 go the right way. This met our marks. r²SCAN+rVV10's surface energies with water, against 7 measured on powders: 62% off on average (our mark is 25%), and 0 are too large in size; the changes between them are 92% off (mark 50%), and 13 of 17 go the right way. This missed our marks. A search with twice the effort, from another seed, found a lower form, by over 0.02 J/m², in 3 of 34 films with an ending or moved ions that keep their phase. The largest gain was 0.09 J/m², or 8% of their mean surface energy. The records give the forms so found, but a film with no such start may have missed as much."], "members": [{"member": "n = 1", "r²SCAN+rVV10": 335.4, "r²SCAN": 287.2, "PBEsol": 244.9, "LDA": 283.8, "one-shot HSE06": 270.4}, {"member": "n = 2", "r²SCAN+rVV10": 189.0, "r²SCAN": 158.7, "PBEsol": 113.3, "LDA": 104.7, "one-shot HSE06": 157.3}], "agreement": {"margin": 3.0, "all methods": {"on_each_member's_sign": {"agree": 2, "disagree": 0}, "on_each_pair's_order": {"agree": 1, "disagree": 0}}, "r²SCAN against r²SCAN+rVV10": {"on_each_member's_sign": {"agree": 2, "disagree": 0}, "on_each_pair's_order": {"agree": 1, "disagree": 0}, "mean_difference": -39.2, "mean_absolute_difference_as_percent_of_the_mean_size": 15.0, "mean_absolute_difference_in_changes_between_members_as_percent_of_their_mean_size": 12.2}, "PBEsol against r²SCAN+rVV10": {"on_each_member's_sign": {"agree": 2, "disagree": 0}, "on_each_pair's_order": {"agree": 1, "disagree": 0}, "mean_difference": -83.1, "mean_absolute_difference_as_percent_of_the_mean_size": 31.7, "mean_absolute_difference_in_changes_between_members_as_percent_of_their_mean_size": 10.1}, "LDA against r²SCAN+rVV10": {"on_each_member's_sign": {"agree": 2, "disagree": 0}, "on_each_pair's_order": {"agree": 1, "disagree": 0}, "mean_difference": -67.9, "mean_absolute_difference_as_percent_of_the_mean_size": 25.9, "mean_absolute_difference_in_changes_between_members_as_percent_of_their_mean_size": 22.3}, "one-shot HSE06 against r²SCAN+rVV10": {"on_each_member's_sign": {"agree": 2, "disagree": 0}, "on_each_pair's_order": {"agree": 1, "disagree": 0}, "mean_difference": -48.3, "mean_absolute_difference_as_percent_of_the_mean_size": 18.4, "mean_absolute_difference_in_changes_between_members_as_percent_of_their_mean_size": 22.7}}}, {"quantity": "the film's gap, in eV", "methods_and_checks": ["Single points, in VASP unless another code is named, on r²SCAN+rVV10 structures that the learned potential PET-MAD searched, at 0 K with static nuclei. One-shot HSE06 is HSE06's energy and levels on r²SCAN+rVV10's orbitals, without self-consistency. The crystals' ionisation energies in HSE06, one-shot or self-consistent, against 9 from photoemission on oxides and GaN: 7% off on average (our mark is 10%), and 3 are too large in size; the changes between them are 71% off (mark 50%), and 24 of 27 go the right way. This missed our marks. A search with twice the effort, from another seed, found a lower form, by over 0.02 J/m², in 3 of 34 films with an ending or moved ions that keep their phase. The largest gain was 0.09 J/m², or 8% of their mean surface energy. The records give the forms so found, but a film with no such start may have missed as much. With hydrogen on the faces, the levels depend on which of several nearly tied arrangements is lowest. In 33 of our first 94 watered films with several forms, those within 0.1 eV of each other differed by over 0.5 eV in the vacuum's step, and by up to 1.9 eV, or 30% of an ionisation energy. One-shot gaps are wider than self-consistent ones by 10% in TiO2, 32% in CeO2, and within 5% of them in our other compounds that had both."], "members": [{"member": "n = 1", "r²SCAN+rVV10": 1.91, "one-shot HSE06": 3.11}, {"member": "n = 2", "r²SCAN+rVV10": 2.5, "one-shot HSE06": 3.69}], "agreement": {"margin": 0.05, "one-shot HSE06 against r²SCAN+rVV10": {"on_each_member's_sign": {"agree": 2, "disagree": 0}, "on_each_pair's_order": {"agree": 1, "disagree": 0}, "mean_difference": 1.19, "mean_absolute_difference_as_percent_of_the_mean_size": 54.2, "mean_absolute_difference_in_changes_between_members_as_percent_of_their_mean_size": 1.7}}}, {"quantity": "the crystal's ionisation energy through the film's faces, as their mean, in eV", "methods_and_checks": ["Single points, in VASP unless another code is named, on r²SCAN+rVV10 structures that the learned potential PET-MAD searched, at 0 K with static nuclei. One-shot HSE06 is HSE06's energy and levels on r²SCAN+rVV10's orbitals, without self-consistency. The crystals' ionisation energies in HSE06, one-shot or self-consistent, against 9 from photoemission on oxides and GaN: 7% off on average (our mark is 10%), and 3 are too large in size; the changes between them are 71% off (mark 50%), and 24 of 27 go the right way. This missed our marks. A search with twice the effort, from another seed, found a lower form, by over 0.02 J/m², in 3 of 34 films with an ending or moved ions that keep their phase. The largest gain was 0.09 J/m², or 8% of their mean surface energy. The records give the forms so found, but a film with no such start may have missed as much. With hydrogen on the faces, the levels depend on which of several nearly tied arrangements is lowest. In 33 of our first 94 watered films with several forms, those within 0.1 eV of each other differed by over 0.5 eV in the vacuum's step, and by up to 1.9 eV, or 30% of an ionisation energy. One-shot gaps are wider than self-consistent ones by 10% in TiO2, 32% in CeO2, and within 5% of them in our other compounds that had both."], "members": [{"member": "n = 1", "r²SCAN+rVV10": 6.08, "one-shot HSE06": 6.97}, {"member": "n = 2", "r²SCAN+rVV10": 5.82, "one-shot HSE06": 6.71}], "agreement": {"margin": 0.05, "one-shot HSE06 against r²SCAN+rVV10": {"on_each_member's_sign": {"agree": 2, "disagree": 0}, "on_each_pair's_order": {"agree": 1, "disagree": 0}, "mean_difference": 0.89, "mean_absolute_difference_as_percent_of_the_mean_size": 15.0, "mean_absolute_difference_in_changes_between_members_as_percent_of_their_mean_size": 0.0}}}, {"quantity": "the energy of the change from the bare film, against free NH3 at 0 K, in eV for each (NH3 taken up)", "methods_and_checks": ["Single points, in VASP unless another code is named, on r²SCAN+rVV10 structures that the learned potential PET-MAD searched, at 0 K with static nuclei. One-shot HSE06 is HSE06's energy and levels on r²SCAN+rVV10's orbitals, without self-consistency. r²SCAN+rVV10's adsorption energies of water, with no vibrations, against 10 heats measured on oxides' powders: 39% off on average (our mark is 25%), and 10 are too large in size; the changes between them are 59% off (mark 50%), and 26 of 33 go the right way. This missed our marks. r²SCAN+rVV10's adsorption energies of water and ammonia, with no vibrations, against 6 from thermal desorption off single faces of TiO2 and MgO: 24% off on average (our mark is 25%), and 5 are too large in size; the changes between them are 40% off (mark 50%), and 6 of 6 go the right way. This met our marks. r²SCAN+rVV10's surface energies with water, against 7 measured on powders: 62% off on average (our mark is 25%), and 0 are too large in size; the changes between them are 92% off (mark 50%), and 13 of 17 go the right way. This missed our marks. A search with twice the effort, from another seed, found a lower form, by over 0.02 J/m², in 3 of 34 films with an ending or moved ions that keep their phase. The largest gain was 0.09 J/m², or 8% of their mean surface energy. The records give the forms so found, but a film with no such start may have missed as much."], "members": [{"member": "n = 1", "r²SCAN+rVV10": -1.944, "r²SCAN": -1.733, "PBEsol": -1.709, "LDA": -2.215, "one-shot HSE06": -1.388}, {"member": "n = 2", "r²SCAN+rVV10": -1.85, "r²SCAN": -1.637, "PBEsol": -1.644, "LDA": -2.182, "one-shot HSE06": -1.372}], "agreement": {"margin": 0.03, "all methods": {"on_each_member's_sign": {"agree": 2, "disagree": 0}, "on_each_pair's_order": {"agree": 0, "disagree": 0, "too_close_to_tell": 1}}, "r²SCAN against r²SCAN+rVV10": {"on_each_member's_sign": {"agree": 2, "disagree": 0}, "on_each_pair's_order": {"agree": 1, "disagree": 0}, "mean_difference": 0.212, "mean_absolute_difference_as_percent_of_the_mean_size": 11.2, "mean_absolute_difference_in_changes_between_members_as_percent_of_their_mean_size": 2.1}, "PBEsol against r²SCAN+rVV10": {"on_each_member's_sign": {"agree": 2, "disagree": 0}, "on_each_pair's_order": {"agree": 1, "disagree": 0}, "mean_difference": 0.221, "mean_absolute_difference_as_percent_of_the_mean_size": 11.6, "mean_absolute_difference_in_changes_between_members_as_percent_of_their_mean_size": 30.9}, "LDA against r²SCAN+rVV10": {"on_each_member's_sign": {"agree": 2, "disagree": 0}, "on_each_pair's_order": {"agree": 1, "disagree": 0}, "mean_difference": -0.301, "mean_absolute_difference_as_percent_of_the_mean_size": 15.9, "mean_absolute_difference_in_changes_between_members_as_percent_of_their_mean_size": 64.9}, "one-shot HSE06 against r²SCAN+rVV10": {"on_each_member's_sign": {"agree": 2, "disagree": 0}, "on_each_pair's_order": {"agree": 0, "disagree": 0, "too_close_to_tell": 1}, "mean_difference": 0.517, "mean_absolute_difference_as_percent_of_the_mean_size": 27.3, "mean_absolute_difference_in_changes_between_members_as_percent_of_their_mean_size": 83.0}}}, {"quantity": "the mean surface stress, in N/m", "methods_and_checks": ["Single points, in VASP unless another code is named, on r²SCAN+rVV10 structures that the learned potential PET-MAD searched, at 0 K with static nuclei. One-shot HSE06 is HSE06's energy and levels on r²SCAN+rVV10's orbitals, without self-consistency. It hasn't been checked against measurements. A search with twice the effort, from another seed, found a lower form, by over 0.02 J/m², in 3 of 34 films with an ending or moved ions that keep their phase. The largest gain was 0.09 J/m², or 8% of their mean surface energy. The records give the forms so found, but a film with no such start may have missed as much."], "members": [{"member": "n = 1", "r²SCAN+rVV10": 2.63}, {"member": "n = 2", "r²SCAN+rVV10": 1.02}]}]}